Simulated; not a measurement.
{"formula": "La2AuIn8", "space_group": "P4/mmm", "property": "electric field gradients and quadrupole couplings", "method": {"name": "r²SCAN", "program": "dft", "known_error": "In our tests on 74 crystals, 83 quadrupole couplings of various elements lay typically 10% from the measured ones, and within 25% four times in five, though small ones can be far off."}, "notes": ["Spin–orbit coupling is left out, which can move the gradients at and beside Au and In. In our tests it moved some heavy elements' by next to nothing, and Bi's in Bi₂Se₃ by over half."], "caution": "Some of these results are doubtful; see the notes after them.", "values": {"sites": null}, "structure": {"cell": {"a": 4.822, "c": 12.379}, "sites": [["La", "2g", 0, 0, 0.3096], ["Au", "1a", 0, 0, 0], ["In", "2e", 0, 0.5, 0.5], ["In", "2h", 0.5, 0.5, 0.3072], ["In", "4i", 0, 0.5, 0.1261]], "relaxed_in": "r²SCAN", "starting_structure": "a calculated one from the Alexandria database"}, "ground_state": {"method": "r²SCAN", "program": "dft", "energy_above_hull_meV_per_atom": 20, "magnetic_order": "none"}, "notes_on_the_results": {"notes": ["The gradients are for atoms at rest. Vzz is the tensor's principal value of largest size, in 10²¹ V/m², and η its asymmetry. C_Q is the size of eQVzz/h, for ¹⁹⁷Au, which has spin 3/2 and Q = +547 mb (Stone, IAEA, INDC(NDS)-0833, 2021). A site's number counts its element's sites in the structure's order. None is given as a value, since a gradient at Au didn't settle.", "The gradient at Au didn't settle, since its Vzz of about −0.52 changes by 0.32 on a coarser mesh of k-points.", "Vzz at other sites: La +0.94, In1 +14.2, In2 +10.2, In3 +13.4.", "At another element's site that isn't called unsure, a coarser mesh of k-points may change the gradient by up to a quarter, or by 0.04 × 10²¹ V/m² where it is small."]}, "run_times": {"this_property": ["r²SCAN single point with electric field gradients (11 atoms, 726 k-points, 800 eV cutoff): 72 s on 16 vCPUs (AMD EPYC).", "r²SCAN single point with electric field gradients (11 atoms, 300 k-points, 800 eV cutoff): 99 s on 4 vCPUs (AMD EPYC).", "Together these used 26 vCPU-minutes."]}}